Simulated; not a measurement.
{"film": "amorphous Ga₂O₃", "defect": "two H in an oxygen vacancy", "method": "Plane-wave PAW DFT in VASP 6.6.1, with the potentials In_d, Ga_d_GW, Zn, O and H, at 450 eV, in a periodic amorphous cell of about 72 metal atoms, made self-consistent at the one k-point (¼, ¼, ¼). Each run begins with a rough one in PBEsol, which in a charged cell gives a BRMIX warning, as it starts from neutral atoms. Every run is a single point at a structure that r²SCAN relaxed in our DFT code, in a cell that a learned potential had quenched. A defect's structure is a minimum from a search about one site. It needn't be the lowest there, nor its charge the stable one. The cell has one defect for about 100 O, and a uniform background cancels any charge. Its O are matched to the perfect film's by the least movement, which also names any vacant site, and a distance from the defect is from the nearest of that site and its H. r²SCAN and LAK are meta-GGAs, and HSE06 is a screened hybrid. A quadrupole coupling, as NMR sees it, is C_Q = eQV_zz/h, where V_zz is the largest principal value in size of the electric field gradient at the nucleus, with the atoms at rest and no spin. η is that tensor's asymmetry, from 0 to 1, and near 1 the sign of C_Q means little. Q is 2.85783 for ²H, −25.58 for ¹⁷O, 772 for ¹¹⁵In, 107 for ⁷¹Ga and 122 for ⁶⁷Zn, in mb (Pyykkö, Mol. Phys. 116, 1328, 2018), the last good to 8%. The cores are frozen, so their polarisation is left out. The atoms described are any H, any hydroxyl's O, the nearest metal to any H on metal and, where electrons are trapped, the nearby metal or pair of metals whose spheres gain most s electrons in r²SCAN. Beside an H, those must also match the metals that hold the electrons in our DFT code. If that leaves no O or no metal, the most changed one is added, which is that within 4 Å whose 1s level the defect moves most, up or down. In, Ga and Zn count as bonded to O within 2.65, 2.35 and 2.5 Å, and to H within 2.45, 2.2 and 2.25, and H to O within 1.3.", "film's_making": "The film is modelled by 8 cubic, periodic and stoichiometric cells of 180 atoms, with no surface and no hydrogen of their own. A learned potential cooled each from a melt, at 10 K/ps from 1,900 to 700 K, at no pressure. r²SCAN relaxed the cells to zero pressure, though a cube keeps a shear stress of about 1 GPa, and aged them: it put a vacancy (neutral, and +2) or a proton at each O, or a hydride beside each metal atom, relaxed, undid that and relaxed again, and kept any form that was over 0.04 eV lower with no O–O or metal–metal bond. A wider search can still find lower ones. A sputtered or ALD film isn't made so, and its structure may differ.", "known_errors": "Against PySCF's r²SCAN with all electrons in 11 small molecules, the gradients at In, Ga and Zn were on average 10 to 12% too small with the usual potentials, and 2 to 4% with semicore ones, which free the next s and p shells. With either they were about 4% too small at O, and 3% too large at H. In four cells of amorphous InGaZnO₄, semicore potentials raised In's by 10%, Ga's by 9% and Zn's by 4%. No value here is corrected for that. In five defects' cells with the usual potentials, a cutoff of 600 eV or four k-points moved an element's in r²SCAN by under 1% on average. No larger cell was tried, and no second code has repeated a film.", "lab_check": "Against seven measured couplings of Zn, Ga and O in crystalline oxides and hydroxides, r²SCAN's median miss was 20%, which misses our bar of 15%, LAK's 20% and HSE06's 18%. r²SCAN's were 20 to 26% too small at three Ga, 43% at the one Zn, and up to 17% too large at three O. With semicore potentials, which we tried afterwards, its median miss was 18%. We found none at In or H, or in a film.", "series": "Quadrupole couplings: pairs of H in oxygen vacancies in amorphous Ga₂O₃", "cell": {"name": "cell 5, site 136", "atoms_with_no_defect": "Ga72 O108", "side_Å": 12.87, "film's_density_g/cm³": 5.26}, "charge": "+2", "hydrogen_is": "one H on metal and a hydroxyl", "metals_about_the_vacant_site_in_the_perfect_film": "Ga3", "atoms_within_4_Å_of_the_defect_or_described_below,_by_their_numbers_in_this_cell,_xyz_in_Å": "the vacant site: 0.10 0.27 -0.12; H 179: 0.00 0.00 0.00; H 180: 0.76 -2.35 2.97; O 177: 0.45 -1.43 3.24; O 137: 1.24 -3.88 2.93; Ga 36: 1.33 -0.86 -0.32; Ga 58: -1.75 -0.64 -0.49; Ga 15: 1.83 -0.58 4.16; Ga 35: -1.07 -1.74 4.42; O 90: 2.62 -2.34 4.76; O 150: -0.80 -1.75 -1.76; O 156: -2.43 0.50 0.90; Ga 9: 1.94 -3.87 1.15; Ga 0: 1.45 -3.93 4.97; O 116: -0.23 -3.27 5.36; O 170: -0.86 2.87 -0.03; O 172: 0.98 -2.65 0.08; O 100: 2.06 -0.51 -2.02; Ga 60: 0.96 3.01 -0.08; O 144: 2.84 -0.25 0.58; O 147: 3.38 -2.72 1.76; O 74: 0.02 1.93 -2.55; O 104: -2.39 -1.92 0.70; O 103: 1.61 2.45 1.58; O 84: -2.58 0.17 -1.95; Ga 45: -2.15 2.25 1.16; O 96: -2.43 -2.83 3.62; Ga 61: 4.06 -2.82 3.47; O 122: 2.36 2.59 -1.22; Ga 16: -1.37 0.97 -3.16; Ga 3: -2.01 -4.45 2.90; Ga 25: 0.88 -5.85 3.04; Ga 33: 2.97 1.22 1.75; O 134: -2.08 -0.31 3.65; Ga 26: 2.94 1.10 -2.14; O 161: 3.23 0.32 3.39; Ga 55: 0.03 -3.39 -1.39; O 155: 1.13 0.40 5.48; O 72: 0.80 -5.63 1.14; Ga 12: -2.96 -0.84 2.16; O 125: -0.88 -5.68 3.62; O 133: 2.01 -5.66 4.57; O 140: -1.92 -4.47 1.10; O 139: -1.16 -0.77 6.01", "nuclei": [{"nucleus": "²H of atom 179", "is": "an H on metal", "neighbours_(and_how_many_O_each_metal_has)": "Ga at 1.62 Å (3 O), Ga at 1.92 Å (4 O); nearest O at 2.61 and 2.64 Å", "C_Q_MHz": {"r²SCAN": 0.067, "LAK": 0.07, "HSE06": 0.069}, "η": {"r²SCAN": 0.34, "LAK": 0.34, "HSE06": 0.35}}, {"nucleus": "²H of atom 180", "is": "a hydroxyl's H", "neighbours_(and_how_many_O_each_metal_has)": "nearest O at 1.009 and 1.60 Å; its O has Ga at 1.86 Å (4 O), Ga at 1.95 Å (5 O)", "C_Q_MHz": {"r²SCAN": 0.173, "LAK": 0.17, "HSE06": 0.173}, "η": {"r²SCAN": 0.07, "LAK": 0.07, "HSE06": 0.08}}, {"nucleus": "¹⁷O of atom 177", "is": "a hydroxyl's O", "neighbours_(and_how_many_O_each_metal_has)": "Ga at 1.86 Å (4 O), Ga at 1.95 Å (5 O); H at 1.009 Å", "from_the_defect_Å": 1.01, "in_the_perfect_film": "Ga at 1.76 Å (4 O), Ga at 1.83 Å (5 O)", "moved_from_there_Å": 0.15, "in_the_perfect_film_in_r²SCAN": {"C_Q_MHz": 5.75, "η": 0.8}, "C_Q_MHz": {"r²SCAN": 5.36, "LAK": 5.24, "HSE06": 5.44}, "η": {"r²SCAN": 0.55, "LAK": 0.63, "HSE06": 0.55}}, {"nucleus": "⁷¹Ga of atom 36", "is": "the nearest metal to an H on metal", "neighbours": "O at 1.86, 1.87 and 1.88 Å; H at 1.62 Å; nearest metal Ga at 3.03 Å", "from_the_defect_Å": 1.62, "in_the_perfect_film": "O at 1.83, 1.84, 1.86 and 1.88 Å; nearest metal Ga at 3.00 Å", "moved_from_there_Å": 0.15, "in_the_perfect_film_in_r²SCAN": {"C_Q_MHz": 11.8, "η": 0.26}, "C_Q_MHz": {"r²SCAN": 10.8, "LAK": 10.7, "HSE06": 11.1}, "η": {"r²SCAN": 0.81, "LAK": 0.81, "HSE06": 0.82}}], "other_atoms_within_4_Å": {"columns": "the atom (and its neighbours), its distance from the defect in Å, C_Q in MHz in the perfect film in r²SCAN, the same here in r²SCAN, LAK and HSE06, and η here in r²SCAN", "rows": ["O 137 (Ga3) 1.60 -4.79 -3.90 -3.69 -4.04 0.98", "Ga 58 (4 O and 1 H, was 5 O) 1.92 -8.1 28.4 28.5 29.4 0.37", "Ga 15 (4 O) 2.39 39.5 32.1 32.1 33.0 0.11", "Ga 35 (5 O) 2.42 -8.4 15.4 15.6 15.9 0.20", "O 90 (Ga4) 2.59 2.68 2.80 2.72 2.83 0.12", "O 150 (Ga3) 2.61 6.05 5.68 5.41 5.83 0.46", "O 156 (Ga3) 2.64 4.83 5.44 5.01 5.64 0.24", "Ga 9 (5 O) 2.64 -19.0 -13.3 -13.3 -13.7 0.33", "Ga 0 (5 O) 2.64 -21.5 -23.8 -24.0 -24.7 0.09", "O 116 (Ga3) 2.75 6.05 6.24 5.91 6.42 0.49", "O 170 (Ga3) 2.78 6.39 6.24 5.96 6.37 0.88", "O 172 (Ga3) 2.83 5.87 5.79 5.42 5.98 0.43", "O 100 (Ga3) 2.84 6.02 6.56 6.23 6.71 0.17", "Ga 60 (4 O, was 5 O) 2.88 -20.8 28.1 28.3 29.0 0.93", "O 144 (Ga3) 2.88 5.33 5.60 5.28 5.78 0.25", "O 147 (Ga3) 2.91 6.21 6.24 5.85 6.45 0.30", "O 74 (Ga2, was Ga3) 2.95 6.08 5.53 5.21 5.71 0.76", "O 104 (Ga3) 3.15 6.15 5.85 5.54 6.00 0.17", "O 103 (Ga3) 3.15 5.69 4.69 4.40 4.80 0.78", "O 84 (Ga3) 3.24 5.53 5.57 5.27 5.71 0.18", "Ga 45 (4 O) 3.26 -22.3 -21.2 -21.1 -21.8 0.08", "O 96 (Ga3) 3.29 2.68 3.07 2.95 3.16 0.16", "Ga 61 (4 O) 3.37 16.3 21.2 21.4 22.1 0.25", "O 122 (Ga3) 3.43 6.26 5.96 5.65 6.13 0.49", "Ga 16 (4 O) 3.45 14.9 -19.5 -19.5 -20.4 0.94", "Ga 3 (4 O) 3.48 27.6 26.0 26.1 27.1 0.21", "Ga 25 (5 O) 3.50 14.3 8.6 8.6 8.8 0.34", "Ga 33 (4 O) 3.55 -16.1 -14.4 -14.4 -14.8 0.54", "O 134 (Ga3) 3.56 -5.70 -5.36 -5.08 -5.49 0.83", "Ga 26 (4 O) 3.59 10.1 -12.0 -12.1 -12.5 0.68", "O 161 (Ga3) 3.66 6.97 7.09 6.72 7.28 0.16", "Ga 55 (5 O, was 4 O) 3.66 -28.0 -26.3 -26.7 -27.3 0.14", "O 155 (Ga3) 3.75 5.98 6.15 5.83 6.28 0.68", "O 72 (Ga4) 3.75 2.64 -2.58 -2.49 -2.68 0.98", "Ga 12 (4 O) 3.76 -24.8 -26.3 -26.4 -27.3 0.78", "O 125 (Ga3) 3.76 4.76 4.65 4.38 4.81 0.50", "O 133 (Ga3) 3.88 5.16 5.45 5.10 5.59 0.54", "O 140 (Ga3) 3.89 5.49 5.43 5.04 5.63 0.45", "O 139 (Ga3) 3.93 5.76 5.81 5.52 5.93 0.29"]}, "run_times": ["r²SCAN ground state, with core levels and field gradients, in VASP, 2 runs (180 to 181 atoms): 745 to 764 s each on 16 vCPUs (AMD EPYC).", "LAK ground state, with core levels and field gradients, in VASP (181 atoms): 838 s on 16 vCPUs (AMD EPYC).", "HSE06 ground state, with core levels and field gradients, in VASP (181 atoms): 2,977 s on 16 vCPUs (AMD EPYC)."]}